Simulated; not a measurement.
{"formula": "ZnGa2S4", "space_group": "I-4", "property": "the gap's shift by zero-point motion and by warming, and its slope", "method": {"name": "the gap with temperature, starting from the crystal as relaxed in r²SCAN", "program": "VASP 6.6.1; our DFT code; the learned potential PET-OMAD; the learned potential PET-MAD", "settings": {"functional": "r2SCAN"}, "run_in": "r²SCAN", "by_quantity": ["band gap: r²SCAN's gap plus its shift to 300 K, by r²SCAN's harmonic phonons, and in part a learned potential's expansion of a structure that it relaxed and DFT didn't", "slope of the gap with temperature, zero-point shift of the gap: r²SCAN's harmonic phonons, and in part a learned potential's expansion of a structure that it relaxed and DFT didn't"], "in_general": "Second-order perturbation theory (Allen, Heine and Cardona, non-adiabatic) shifts the ground state's band edges by PBEsol's or r²SCAN's harmonic phonons, corrected for long polar waves. Thermal expansion comes from a learned potential, which relaxes the crystal itself, and its effect from the ground state's method. Anharmonicity, spin–orbit coupling and excitons are omitted. PBE's zero-point shifts mostly lie within 25% of measured ones (Miglio and others, 2020), and slopes are usually too gentle. A run that names no functional takes r²SCAN where the tool allows that for the crystal, and otherwise PBEsol. In our tests on 15 crystals, r²SCAN's zero-point shifts were 40% over measured ones at the median. PBEsol's shifts are ABINIT's or Quantum ESPRESSO 7.5's, with our own pseudopotentials. r²SCAN's are VASP's, from displaced supercells. Our scripts join the sums and work out α, the expansion, supercells' force constants and, outside ABINIT, the longest waves."}, "caution": "Some of these results are doubtful; see the notes after them.", "values": {"zero-point_shift_of_the_gap_with_r²SCAN's_phonons_in_meV": -161, "shift_of_the_gap_at_300_K_from_the_static_crystal's_with_r²SCAN's_phonons_in_meV": -320, "change_of_the_gap_with_temperature_near_300_K_with_r²SCAN's_phonons_in_meV/K": -0.802, "change_of_the_gap_with_temperature_near_300_K_at_a_fixed_lattice_with_r²SCAN's_phonons_in_meV/K": -0.671, "zero-point_shift_of_the_gap_at_a_fixed_lattice_with_r²SCAN's_phonons_in_meV": -141, "shift_of_the_gap_at_300_K_at_a_fixed_lattice_with_r²SCAN's_phonons_in_meV": -277, "band_gap_at_300_K_with_r²SCAN's_phonons_in_eV": 2.61, "Fröhlich_coupling_α_of_the_more_strongly_coupled_carrier_with_r²SCAN's_phonons": 1.3}, "structure": {"cell": {"a": 5.311, "c": 10.399}, "sites": [["Zn", "2a", 0, 0, 0], ["Ga", "2b", 0, 0, 0.5], ["Ga", "2c", 0, 0.5, 0.25], ["S", "8g", 0.241, 0.2503, 0.6301]], "relaxed_in": "r²SCAN", "starting_structure": "a calculated one from the Materials Project"}, "notes_on_the_results": {"notes": ["The gap with temperature, by the non-adiabatic theory of Allen, Heine and Cardona in VASP, with r²SCAN's electrons and harmonic phonons in the ground state's own cell. Between the ground state's band edges this calculation has a gap of 2.93 eV.", "At a fixed lattice, zero-point motion moves the valence edge (at Γ) by +72 meV and the conduction edge (at Γ) by −69, and so the gap by −141. At 300 K these are +134, −143 and −277 meV.", "For comparison, the long-range field of polar phonons alone would bind a hole by 51 meV (α = 1.3, with ⟨√m⟩² = 1.1 electron masses), and an electron by 24 meV (α = 0.61, with ⟨√m⟩² = 0.25 electron masses). That is Fröhlich's αħω, with ε∞ = 5.5, ε₀ = 8.6 and a mean polar phonon of 40 meV. The Born charges and ε∞ are by perturbation theory in our DFT code, with r²SCAN.", "The phonons' mean energy is 28 meV. The atoms' root mean square displacements along one axis at 0 and 300 K are, in pm: S 5.1 and 9.3; Zn 4.8 and 10.3; Ga 4.3 and 9.2.", "The thermal expansion is by the quasi-harmonic approximation to first order, in the learned potential PET-OMAD, on a structure that the potential relaxed and DFT didn't. Put on the ground state's own cell, it changes the volume by +0.54% at 0 K and +0.97% at 300 K, by which temperature it has changed a by +0.47% and c by +0.03%. In r²SCAN that moves the gap by −20 and −43 meV, with a slope of −0.130 meV/K near 300 K. A second learned potential, PET-MAD, gives its own expansion, likewise of a structure that it relaxed, by which the gap in r²SCAN moves by −21 and −37 meV, with a slope of −0.110 meV/K. Such potentials' expansions are typically 10 to 20% off measurement, and they often err on which axis expands more.", "In all, the gap lies −161 meV from the static crystal's at 0 K, and −320 meV at 300 K. Near 300 K it changes by −0.802 meV/K: −0.671 by vibrations and −0.130 by expansion. With r²SCAN's static gap of 2.93 eV, that leaves 2.61 eV at 300 K.", "The phonons were calculated in one supercell, of 56 atoms and with one wave vector for its electrons, and interpolated to a mesh of 18×18×18, with a correction for longer polar waves. Halving that mesh moves the shifts at 0 and 300 K by 10 and 2 meV, and the slope by 0.04 meV/K. The sum's broadening, of 20 meV, makes the polar phonons' part of the slope a tenth or two too steep. The interpolation has the atoms' dipoles but not their quadrupoles, which overstates the piezoelectric coupling to sound, and can steepen the gap's fall by a few hundredths of a meV/K."], "on_the_method": {"caveats": ["A second learned potential, PET-MAD, gives its own expansion, likewise of a structure that it relaxed, by which the gap in r²SCAN moves by −21 and −37 meV, with a slope of −0.110 meV/K. Such potentials' expansions are typically 10 to 20% off measurement, and they often err on which axis expands more."]}}, "run_times": {"this_calculation": ["Our DFT code, r²SCAN single point, 8 runs (7 atoms): from 5 s (5×5×5 k-mesh) to 6 s (245 k-points) on 4 vCPUs (AMD EPYC), summing to 43 s.", "Our DFT code, r²SCAN DFPT permittivity and Born charges with their ground state (7 atoms, 5×5×5 k-mesh, further k-points of its own for the field's response): 11 s on 16 vCPUs (AMD EPYC).", "The learned potential PET-OMAD, relaxation, and quasi-harmonic phonons in supercells (7-atom unit cell): 1.8 min on 4 vCPUs (AMD EPYC).", "Our DFT code, r²SCAN single point with band energies, 8 runs (7 atoms, 75 k-points): from 4 s (bands at 24 k-points) to 7 s (bands at 6 k-points) on 4 vCPUs (AMD EPYC), summing to 38 s.", "The learned potential PET-MAD, relaxation, and quasi-harmonic phonons in supercells (7-atom unit cell): 2.1 min on 4 vCPUs (AMD EPYC)."]}}